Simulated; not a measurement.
{"formula": "AgCd(SO4)2", "space_group": "C2/m", "property": "band gap", "method": {"name": "HSE06, without phonons or spin–orbit coupling", "program": "dft", "known_error": "We have no test on such magnets, and in our tests on 44 magnetic insulators of 3d metals HSE06 missed the measured gap by 0.7 eV on average."}, "notes": ["Whether the gap is direct is judged in the zone of the magnetic cell, which is twice as large as the crystal's primitive cell and folds its bands.", "The remaining notes are on the crystal's structure and ground state.", "r²SCAN can choose the wrong magnetic order, or give one to a crystal that really has none."], "values": {"band_gap_eV": 1.5, "gap_type": "indirect", "least_direct_gap_eV": 1.78, "sizes_of_the_largest_moments_within_atomic_spheres_μB": {"Ag": 0.55}}, "structure": {"cell": {"a": 8.212, "b": 5.423, "c": 7.183, "beta": 94.28}, "sites": [["Ag", "2a", 0, 0, 0], ["Cd", "2c", 0, 0, 0.5], ["S", "4i", 0.3536, 0, 0.2522], ["O", "4i", 0.2541, 0, 0.0714], ["O", "4i", 0.2576, 0, 0.4153], ["O", "8j", 0.0403, 0.2764, 0.7429]], "relaxed_in": "r²SCAN", "starting_structure": "a calculated one, made by putting other elements into a structure from the Materials Project or the Crystallography Open Database and relaxing it with the learned potential PET-OMat"}, "ground_state": {"method": "r²SCAN", "program": "dft", "energy_above_hull_meV_per_atom": 12, "band_gap_eV": 0.28, "magnetic_order": "antiferromagnetic"}, "run_times": {"this_property": ["HSE06 single point with band energies, 2 runs (24 atoms, 30 k-points, spin-polarised): 1.7 min (bands at 7 k-points) and 2.3 min (bands at 14 k-points) on 16 vCPUs (Intel Xeon)."]}}